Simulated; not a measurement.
{"formula": "YAuGeS3", "space_group": "Pnma", "property": "lattice thermal conductivity", "of": {"temperature_K": 600}, "method": {"name": "the phonons' Boltzmann equation with three-phonon, four-phonon and isotope scattering, and wave-like tunnelling between branches, on forces from r²SCAN", "program": "The DFT code, phono3py 4.13 and FourPhonon 1.3, with our own scripts for the force constants", "known_error": "In our tests near 300 K, some in PBEsol, crystals that were too anharmonic for this method or had imaginary modes came out at 0.3 to 4 times the measured value."}, "notes": ["The crystal is taken as perfectly ordered, and any mixing of its elements on one kind of site, as in a solid solution, would usually lower the conductivity, and greatly if their masses differ widely.", "Wavevectors q are in the reciprocal axes of the conventional cell.", "The values leave out spin–orbit coupling."], "caution": "Some of these results are doubtful; see the notes after them.", "structure": {"cell": {"a": 11.264, "b": 3.964, "c": 12.101}, "sites": [["Y", "4c", 0.0036, 0.25, 0.1646], ["Au", "4c", 0.3082, 0.25, 0.9108], ["Ge", "4c", 0.1787, 0.25, 0.5865], ["S", "4c", 0.1062, 0.25, 0.9535], ["S", "4c", 0.2558, 0.25, 0.2049], ["S", "4c", 0.4898, 0.25, 0.8228]], "relaxed_in": "r²SCAN", "starting_structure": "a calculated one from the Open Quantum Materials Database"}, "values": {"conductivity_W_per_m_K": null}, "ground_state": {"method": "r²SCAN", "program": "dft", "energy_above_hull_meV_per_atom": 113, "magnetic_order": "none"}, "notes_on_the_results": {"notes": ["The conductivity isn't settled, since at 600 K the calculated widths of its phonons are on average 17.3% of their frequencies, counting none as over 100%, and we trust this perturbation theory only up to 8%. Without four-phonon scattering, whose calculated rates are unsure once they are so high, the mean width would be 9.7%. The fitted force constants give no imaginary phonon.", "The solution itself came to 0.45 W/(m K), as a mean over directions. That and the figures below may be far off, and count as no values. In our tests, crystals that were too anharmonic mostly came out at 0.4 to 0.9 times their measured conductivities, but CuI at 4 times. The force constants were fitted to the forces in 58 randomly displaced supercells, with Born charges found by perturbation theory with r²SCAN.", "By direction, the solution came to 0.47 W/(m K) along a, 0.52 along b and 0.37 along c.", "The heat capacity is 1.81 MJ/(m³ K). In displacements as large as classical thermal motion's, the cubic forces are 29% of the harmonic ones. The strongest bonds set that figure, which says little of a loosely held atom. Over all the modes, most of which carry little heat, the phonons' widths are on average 17.3% of their frequencies, and would be 9.7% without four-phonon scattering. Four-phonon collisions make 36% of the scattering of those that carry the heat.", "Half of the heat is carried by phonons below 52 cm⁻¹, and nine tenths below 232, in a spectrum that reaches 379 and whose widest gap runs from 309 to 335. Half is carried by free paths of over 0.70 nm, in modes that hold 4.3% of the heat capacity. Half is carried by phonons that are faster than 1.4 km/s, and half by those that live longer than 0.61 ps. These medians follow whichever modes still carry the heat, so more scattering can raise them.", "By frequency, in steps of 50 cm⁻¹ from zero, the shares of the heat are 49, 20, 9, 7, 6 and 7%, with 2% above 300. By branch, counted from the lowest at each wavevector, the first 6 carry 9, 15, 7, 3, 3 and 4%, and the other 66 together 59%.", "These are the 8 modes with the largest shares of the heat on this mesh of 325 wavevectors, each with its number of equivalent wavevectors, its frequency, speed and lifetime, and their joint share: branch 3 at q = (1/5, 0, 0), ×2, 25 cm⁻¹, 3.9 km/s, 4.6 ps, 3.4%; branch 2 at q = (1/5, 0, 0), ×2, 10 cm⁻¹, 1.7 km/s, 22 ps, 3.2%; branch 2 at q = (0, 1/13, 0), ×2, 12 cm⁻¹, 1.8 km/s, 16 ps, 2.9%; branch 2 at q = (1/5, 0, 1/5), ×4, 15 cm⁻¹, 1.9 km/s, 6.8 ps, 2.1%; branch 4 at q = (1/5, 0, 1/5), ×4, 28 cm⁻¹, 3.2 km/s, 2.0 ps, 1.7%; branch 3 at q = (0, 0, 1/5), ×2, 17 cm⁻¹, 3.0 km/s, 3.6 ps, 1.5%; branch 1 at q = (0, 0, 1/5), ×2, 9 cm⁻¹, 1.6 km/s, 13 ps, 1.5%; branch 1 at q = (0, 1/13, 1/5), ×4, 14 cm⁻¹, 1.5 km/s, 6.8 ps, 1.4%. The modes nearest Γ also stand for the longer waves that the mesh misses, so their shares, and those of the lowest frequencies, depend on the mesh. The four-phonon rates are sampled at random, so the lifetime and share of a mode that is scattered mostly that way can be far off.", "It would be 27% higher without four-phonon scattering, the same with one isotope of each element, and the same by relaxation times, which treat every collision as resisting the flow. Tunnelling between modes gives 62% of it, or 0.28 W/(m K), which is left out of the shares of the heat above. Our own correction for the longest sound waves, which phono3py's mesh samples poorly, gives 4% of the conductivity. In grains of 100 nm, whose walls scatter every phonon, it is 0.45 W/(m K), or 100% as much. That includes 0.28 W/(m K) of tunnelling, which was calculated again with the walls' scattering added to the modes' widths. Of the heat in those grains, tunnelling aside, half is carried below 58 cm⁻¹ and nine tenths below 244, and the lowest three branches carry 28%. With tunnelling, the conductivity within such a grain is 0.46 W/(m K) along a, 0.51 along b and 0.36 along c. Tunnelling isn't calculated again for the mean values without four-phonon scattering and with one isotope of each element, but is held at 0.28 W/(m K).", "By the fitted force constants, the lowest optical mode at Γ is 29 cm⁻¹, moving the atoms mostly along b, with 98% of its kinetic energy on Au; and the lowest mode of the waves that double the cell, at q = (0, 0, 1/2), is 21 cm⁻¹, moving the atoms mostly along b, with 67% of its kinetic energy on Au, 12% on Ge and 11% on S. Under 40 cm⁻¹ the fit can be off by tens of cm⁻¹, and can hide a weak instability. A mode can be low because its atoms are heavy, so these shares needn't show which atom is held most loosely.", "At 600 K its phonons are strongly damped. Heat then also shifts their frequencies, which is left out, and can change the value by a third or more.", "A separate calculation of its harmonic spectrum, by frozen waves, found no imaginary mode at its own wavevectors.", "The remaining notes are on the crystal's structure and ground state.", "In r²SCAN, a gap as narrow as this crystal's is often half the real one, or less."]}, "run_times": {"this_property": ["Drawing of randomly displaced supercells: 2 s on 4 vCPUs (AMD EPYC).", "r²SCAN single point, 62 runs: from 11 s (72 atoms, 2×2×2 k-mesh) to 3.9 min (120 atoms, 12 k-points) on 16 vCPUs, summing to 83 min.", "r²SCAN DFPT permittivity and Born charges with their ground state (24 atoms, 84 k-points, further k-points of its own for the field's response): 3.8 min on 16 vCPUs (Intel Xeon).", "phono3py and FourPhonon, phonon Boltzmann transport with three-phonon scattering and randomly sampled four-phonon processes, after a fit of force constants to given forces (24 atoms, 325 three-phonon q-points): 3.9 min on 16 vCPUs (Intel Xeon).", "Together these used 24 vCPU-hours."]}}